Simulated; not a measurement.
{"formula": "Sc6ON2", "space_group": "C2/m", "property": "plasma frequency and Fermi velocity", "method": {"name": "r²SCAN", "program": "The DFT code and BoltzTraP2 26.3.1", "known_error": "In our tests on 28 metals, its plasma frequencies missed the measured ones by 13% in the median and were mostly too high, most of all in the magnets Fe and FeSn, at 1.7 and 2.6 times the measured."}, "notes": ["BoltzTraP2 interpolated the bands from 1102 irreducible k-points. The sums over the Fermi surface are at 300 K, without spin–orbit coupling. The plasma frequency is Drude's, unscreened. All electrons are taken to have one mean free path λ, which isn't calculated. Correlations that make electrons heavier are left out.", "These are the figures of the magnetic order that is given, and can change much with that order."], "caution": "The crystal's structure or ground state is in some doubt; see the notes after the results.", "structure": {"cell": {"a": 14.039, "b": 3.216, "c": 6.475, "beta": 103.8}, "sites": [["Sc", "4i", 0.1636, 0, 0.0952], ["Sc", "4i", 0.1702, 0, 0.5712], ["Sc", "4i", 0.4956, 0, 0.7568], ["O", "2a", 0, 0, 0], ["N", "4i", 0.3341, 0, 0.6685]], "relaxed_in": "r²SCAN", "starting_structure": "a calculated one from the Alexandria database"}, "values": {"plasma_frequency_eV": 2.67, "rms_fermi_velocity_1e5_m_per_s": 2.84, "resistivity_times_mean_free_path_1e-16_ohm_m2": 20.5, "lowest_plasma_frequency_eV": 1.73, "highest_plasma_frequency_eV": 3.07, "resistivity_times_mean_free_path_along_best_axis_1e-16_ohm_m2": 15.5, "resistivity_times_mean_free_path_along_worst_axis_1e-16_ohm_m2": 42.5}, "ground_state": {"method": "r²SCAN", "program": "dft", "energy_above_hull_meV_per_atom": 95, "magnetic_order": "antiferromagnetic"}, "notes_on_the_results": {"notes": ["The plasma frequency is 3.07 eV along b, 3.00 at 18° from [101] and 1.73 at 23° from [10−1], with a root mean square of 2.67. On their own k-mesh, these sums have 0.53 states per eV and atom at the Fermi level.", "The resistivity times λ is 15.5 × 10⁻¹⁶ Ω m² along b, 17.1 at 20° from [101] and 42.5 at 22° from [10−1], with a harmonic mean of 20.5.", "The remaining notes are on the crystal's structure and ground state.", "Only some starts reach its moments, and DFT often gives such a metal moments that the real one lacks, so this one's may not be real."]}, "run_times": {"this_property": ["r²SCAN single point with band energies, 5 runs (9 atoms, 600 k-points, spin-polarised): from 49 s (bands at 144 k-points) to 78 s (bands at 1,102 k-points) on 16 vCPUs (AMD EPYC), summing to 5.3 min.", "BoltzTraP2, band interpolation and Boltzmann transport, 3 runs (9 atoms, 10 bands): from 4 s (384 irreducible k-points) to 13 s (1,102 irreducible k-points) on 4 vCPUs (AMD EPYC), summing to 22 s.", "Together these used 87 vCPU-minutes."]}}